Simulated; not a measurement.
{"formula": "NaAg2CuCl6", "space_group": "P1", "property": "magnetic ground state among collinear orders", "method": {"name": "r²SCAN+U (U = 3 eV on Cu)", "program": "dft", "known_error": "It can choose the wrong order, or give one to a crystal that really has none, and on three antiferromagnets of divalent Cu in our tests, r²SCAN with a U made the strongest coupling 1.3 to 1.9 times the measured one. Its competing phases and elements may have used any of our builds. Put on one zero, their energies agreed within 0.13 meV per atom in nine of ten, but about one magnetic run in fifty ended in another state."}, "notes": ["The moments are spins alone, and a site's is that within a sphere whose radius is about 0.4 of its atom's shortest bond.", "A label such as Ag1 counts that element's sites, in the structure's order.", "In our tests on five chlorides and bromides, the gap in r²SCAN with a U was up to 1.5 eV too narrow.", "Where Cu is beyond divalent, the gap and the moments can be false: r²SCAN with a U gave both to LaCuO₃, whose films are paramagnetic metals (Wang et al., arXiv:2504.07369, 2025)."], "caution": "Some of these results are doubtful; see the notes after them.", "structure": {"cell": {"a": 6.441, "b": 6.509, "c": 6.941, "alpha": 62.71, "beta": 88.66, "gamma": 65.59}, "sites": [["Na", "1a", 0, 0, 0], ["Ag", "1a", 0.2974, 0.3985, 0.8924], ["Ag", "1a", 0.8035, 0.3859, 0.4249], ["Cu", "1a", 0.4789, 0.0228, 0.4634], ["Cl", "1a", 0.0681, 0.5051, 0.1848], ["Cl", "1a", 0.2653, 0.8681, 0.7014], ["Cl", "1a", 0.4075, 0.8907, 0.229], ["Cl", "1a", 0.578, 0.1722, 0.6799], ["Cl", "1a", 0.6817, 0.2127, 0.2141], ["Cl", "1a", 0.9019, 0.5102, 0.6828]], "relaxed_in": "r²SCAN+U (U = 3 eV on Cu)", "starting_structure": "a calculated one from the Alexandria database"}, "values": {"magnetic_order": "antiferromagnetic", "kind_of_order_is_decided_in_this_method": true, "net_moment_μB_per_formula_unit": 0.0, "site_moments_μB": {"Ag1": [0.03, -0.03], "Ag2": [0.28, -0.28], "Cu": [0.57, -0.57], "Cl1": [0.09, -0.09], "Cl2": [0.06, -0.06], "Cl3": [0.07, -0.07], "Cl6": [0.1, -0.1]}, "list_of_orders": [{"order": "spins opposed in none of the Ag2–Cu pairs at 3.65 Å, none at 3.93 Å, none at 3.96 Å and all at 5.87 Å", "energy_meV_per_magnetic_atom": -19.7}, {"order": "the ground state's order (spins opposed in all of the Ag2–Cu pairs at 3.65 Å, none at 3.93 Å, all at 3.96 Å and all at 5.87 Å)", "energy_meV_per_magnetic_atom": -19.5}, {"order": "spins opposed in all of the Ag2–Cu pairs at 3.65 Å, none at 3.93 Å, none at 3.96 Å and none at 5.87 Å", "energy_meV_per_magnetic_atom": -18.7}, {"order": "spins opposed in all of the Ag2–Cu pairs at 3.65 Å, all at 3.93 Å, none at 3.96 Å and none at 5.87 Å", "energy_meV_per_magnetic_atom": -17.1}, {"order": "parallel spins", "energy_meV_per_magnetic_atom": 0}]}, "ground_state": {"method": "r²SCAN+U", "program": "dft", "energy_above_hull_meV_per_atom": 36}, "notes_on_the_results": {"notes": ["By their coarse meshes of k-points, the list's energies can be several meV off.", "Spins are parallel out to 6.44 Å, and opposed in all of the Cu–Cu pairs at 6.51 Å and in all at 6.94 Å. The spins form alternating (011) layers, 5.5 Å apart.", "This is the lowest state found from 14 collinear starts. The list's distances and energies, per Cu, are from rougher runs with fewer k-points, on the structure relaxed from parallel spins. With the two compared states relaxed and with the full k-points, this state lies 24 meV per Cu below parallel spins. The order that is lowest in the list has no final run to set against this one, so the pattern of the opposed spins is in doubt. The list leaves out further states, from −13.5 up.", "The electrons with a U may settle in several states, and this is the lowest that a search found in this cell."]}}